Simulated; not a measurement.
{"formula": "TiCoIn", "space_group": "P-62m", "property": "a calculation that gave no result", "of": {"calculation": "magnetocrystalline anisotropy", "settings": {"functional": "r2SCAN", "self-consistent": false}}, "method": {"name": "magnetocrystalline anisotropy, for the crystal as relaxed in r²SCAN", "program": "dft"}, "notes": ["The remaining notes are on the crystal's structure and ground state.", "r²SCAN puts the magnetic metals Cr, Fe and Co too low in energy beside many of their compounds, so one that has been made can seem unstable, most of all where that element is among its competing phases.", "r²SCAN can give a metal moments that are too large, or that the real one lacks, and can choose the wrong order."], "caution": "The crystal's structure or ground state is in some doubt; see the notes after the results.", "structure": {"cell": {"a": 7.261, "c": 3.106}, "sites": [["Ti", "3f", 0.3876, 0, 0], ["Co", "1a", 0, 0, 0], ["Co", "2d", "1/3", "2/3", 0.5], ["In", "3g", 0.7197, 0, 0.5]], "relaxed_in": "r²SCAN", "starting_structure": "a guess, made by putting other elements into a known structure and scaling its cell"}, "ground_state": {"method": "r²SCAN", "program": "dft", "energy_above_hull_meV_per_atom": 161, "magnetic_order": "ferrimagnetic", "kind_of_order_is_decided_in_this_method": false}, "notes_on_the_results": {"notes": ["The anisotropy is not settled, since the spins' response to spin–orbit coupling comes out unstable. An unstable response may be the method's fault, or the calculated collinear order may be no minimum.", "The remaining notes are on the crystal's structure and ground state.", "The magnetic order is undecided, since most of the net moment is that of Co spins, alone or in chains or layers, on which the other spins' couplings largely cancel, and no order was obtained that differs only in that these alternate."]}, "run_times": {"this_calculation": ["r²SCAN single point with force-theorem magnetic anisotropy, stopped by an error, 3 runs (9 atoms, 300 k-points, spin-polarised): 40 to 88 s each on 16 vCPUs (AMD EPYC), summing to 3.0 min."]}}